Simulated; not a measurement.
{"material": "amorphous SiO₂/largely crystalline HfO₂ with an oxide layer of 50% Ba and 50% Rb", "family": "dipole layers between amorphous silica and largely crystalline hafnia", "design": {"dopant": "Ba", "codopant": "Rb", "share": 50}, "added_cations_1e14_per_cm2": {"Ba": 3.63, "Rb": 3.63}, "method": "Learned potentials made this structure. NEP89 quenched the two films, and PET-MAD relaxed them, and then, with every mass set to 25 u, melted the middle of the stack at 5000 K, held it at 3200 K for 4.5 ps, cooled it to 1400 K in 9 ps and then to 100 K, and relaxed it. r²SCAN at 500 eV (PAW, Γ point, dipole correction) then relaxed it for up to 12 steps, towards 0.12 eV/Å. Atoms tagged 0 stayed where the potentials put them, and those tagged 2 moved as one body. The undoped stacks' and crystalline oxides' values were calculated beforehand in the DFT code, with the same PAW files. A threshold shift is the vacuum step of a blank, which is the same stack with a layer of HfO₂, less this stack's.", "check_against_measurements": "This method missed its check: for six elements, differences between mean shifts were 0.32 V off, where 0.25 was allowed and predicting no change gives 0.44. That supports a large change's direction, and not its size. The other quantities are unchecked. No measured shift was compared for Ba. No measured shift was compared for Rb.", "limits": "There is no silicon channel, gate metal or fixed charge, and the layer was put at the interface by hand. The potentials have no explicit long-range electrostatics. PET-MAD's energies favour large dipoles more than r²SCAN's do, so it probably exaggerates differences between layers. The slab's free faces can set its gap. The melt's height is fixed by an assumed volume for each oxide, which the added thickness mostly repeats.", "note": "This is one small glass. Its step scatters from glass to glass by 0.6 to 1.2 V, depending on the layer, so only the mean of many is a prediction. A state's shares are as the DFT code divides it among the atoms, and another division would give other shares.", "zero_of_the_shifts": "The blank only adds HfO₂ to HfO₂, which should shift nothing, yet its vacuum step lies 0.26 ± 0.05 V from that of the stack with no layer, for an unknown cause. So the zero of these shifts is unsure by about that much, and those from the blank were mostly more negative than the measured ones.", "threshold_shift_of_all_cells_V": {"mean": -1.64, "standard_error": 0.106, "cells": 126, "mean_from_the_stack_with_no_layer": -1.378}, "r2SCAN": {"vacuum_step_hafnia_less_silica_eV": -1.101, "slab_gap_eV": 3.601, "highest_filled_state_shares": {"O": 0.95, "Si": 0.01, "Hf": 0.01, "Ba": 0.02, "Rb": 0.01}, "lowest_empty_state_shares": {"O": 0.41, "Si": 0.0, "Hf": 0.59, "Ba": 0.0, "Rb": 0.0}, "threshold_shift_V": -0.539, "largest_force_left_eV_per_angstrom": 0.076, "dopants": {"Ba": {"effective_coordination_number": 5.76, "oxygen_bond_angstrom": 2.77, "share_of_its_oxygens_on_Si": 0.25, "share_of_its_oxygens_on_Hf": 0.8}, "Rb": {"effective_coordination_number": 5.74, "oxygen_bond_angstrom": 2.973, "share_of_its_oxygens_on_Si": 0.62, "share_of_its_oxygens_on_Hf": 0.48}}, "Si_O_Si_bridges": 45, "oxygens_on_one_Si": 6, "O_O_bonds": 0}, "HSE06_on_that_structure": {"vacuum_step_hafnia_less_silica_eV": -1.29, "slab_gap_eV": 4.555}, "structure_from_the_learned_potentials": {"cell_angstrom": [10.5, 10.5, 30.0], "elements": "O O Si O Si O Si O O O O Si O Si O O Si O O O O O O Si O O O O Si O O O Si Si Si O O Si O O Si O Si O O Si Si O O Si O Si Si O Si Si O O O O O O O O O O O Si O O Si Si O O Hf Hf O O O Hf Hf O O O O Hf Hf O Hf O Hf Hf O O O O O O O Hf Hf O O O O O O O O O Hf Hf O O O Hf Hf O O Hf O Hf O O O O Hf O Hf Hf O Hf Hf O O O O O Hf O Hf O O O O Ba Ba Rb O O O Ba O O Rb Rb Rb Ba", "tags": "00001100111011010101000000110000100001011011001110101111010001100100101011122122111212212221211121221111211112211212122221222111222112221212122111111111111111", "positions_angstrom": [[2.664, 7.051, 7.715], [5.564, 3.476, 8.186], [6.219, 0.589, 7.216], [2.446, 10.055, 9.126], [5.336, 4.065, 12.077], [8.295, 9.323, 12.008], [6.163, 3.412, 6.686], [1.375, 8.033, 5.682], [0.849, 8.772, 18.793], [6.958, 6.588, 10.334], [10.317, 7.676, 12.114], [8.824, 4.387, 7.504], [5.27, 5.754, 12.072], [6.688, 9.8, 11.981], [7.292, 1.156, 8.328], [1.002, 5.482, 11.185], [5.41, 6.345, 6.192], [4.245, 7.078, 10.056], [6.736, 7.254, 5.883], [0.057, 9.813, 10.544], [0.376, 8.959, 7.934], [8.032, 5.595, 8.184], [9.531, 3.603, 8.744], [0.558, 3.048, 8.766], [3.46, 4.846, 8.765], [6.916, 9.828, 6.482], [4.643, 3.537, 13.39], [6.46, 0.202, 10.6], [0.179, 8.973, 6.335], [4.008, 6.889, 5.498], [3.392, 2.081, 8.786], [5.607, 4.732, 5.868], [0.615, 3.92, 11.575], [7.649, 8.38, 6.674], [3.836, 6.4, 8.642], [9.908, 4.815, 6.363], [5.872, 1.86, 6.219], [9.924, 9.288, 11.99], [5.21, 6.528, 7.791], [1.459, 7.764, 10.03], [8.119, 3.166, 11.324], [7.77, 8.082, 8.284], [5.546, 6.988, 11.032], [9.541, 6.784, 9.84], [9.162, 8.438, 6.036], [3.307, 0.58, 8.164], [8.072, 6.805, 9.201], [0.067, 9.936, 13.32], [9.446, 4.014, 11.67], [0.934, 4.253, 6.258], [1.325, 3.478, 12.879], [4.21, 3.451, 9.05], [7.367, 1.375, 9.933], [6.19, 0.011, 13.284], [1.077, 9.212, 9.382], [1.086, 9.615, 14.638], [0.987, 2.714, 5.636], [4.65, 3.534, 10.663], [1.383, 4.032, 7.787], [1.86, 5.415, 5.624], [4.829, 0.07, 7.912], [1.037, 3.008, 10.28], [7.188, 3.02, 9.988], [2.594, 0.757, 6.709], [7.766, 3.491, 6.704], [6.982, 3.771, 12.331], [0.278, 0.039, 5.829], [2.464, 6.873, 6.095], [5.824, 8.384, 11.776], [0.528, 1.597, 8.018], [0.338, 6.879, 10.791], [1.073, 1.298, 6.488], [2.485, 0.202, 20.339], [5.214, 0.993, 16.112], [3.606, 5.459, 20.203], [2.319, 8.812, 24.081], [0.848, 8.815, 22.688], [7.704, 3.397, 20.612], [8.819, 8.823, 22.48], [2.32, 1.81, 24.08], [9.208, 9.213, 19.598], [1.016, 2.037, 17.692], [6.645, 5.351, 18.834], [1.173, 0.063, 24.502], [9.362, 5.266, 19.564], [2.32, 5.308, 24.078], [10.236, 3.561, 22.965], [4.886, 3.315, 20.874], [7.573, 5.313, 24.065], [3.618, 7.06, 24.451], [4.982, 7.062, 22.975], [0.959, 10.475, 17.296], [3.616, 0.061, 24.456], [10.367, 7.47, 20.811], [7.588, 10.315, 20.298], [2.958, 10.031, 17.458], [8.819, 1.812, 22.483], [2.419, 8.808, 14.301], [0.851, 5.31, 22.682], [4.98, 0.062, 22.978], [3.214, 2.07, 20.441], [3.72, 2.166, 18.514], [10.433, 10.205, 20.871], [6.38, 6.941, 16.213], [3.565, 8.816, 22.495], [2.29, 6.934, 19.993], [9.505, 0.051, 18.127], [2.26, 3.798, 20.174], [3.021, 3.702, 15.981], [6.095, 8.813, 22.682], [4.984, 3.561, 22.975], [7.672, 5.409, 20.503], [3.823, 5.14, 18.309], [6.097, 1.81, 22.688], [4.997, 7.017, 20.846], [10.238, 7.062, 22.964], [1.631, 8.971, 20.633], [8.87, 7.065, 24.433], [6.427, 0.06, 24.5], [7.572, 8.813, 24.067], [8.823, 5.314, 22.48], [6.041, 8.808, 20.296], [1.172, 3.562, 24.502], [8.868, 0.065, 24.443], [3.569, 1.809, 22.494], [1.386, 0.611, 15.292], [0.289, 6.596, 18.955], [8.265, 4.622, 16.509], [7.574, 1.811, 24.071], [10.234, 0.065, 22.968], [3.617, 3.558, 24.451], [4.694, 0.491, 17.855], [6.674, 1.68, 20.48], [6.097, 5.313, 22.681], [6.428, 3.566, 24.496], [1.175, 7.059, 24.496], [5.47, 9.137, 18.452], [8.868, 3.564, 24.436], [7.71, 6.234, 17.414], [3.569, 5.308, 22.495], [2.313, 3.659, 17.731], [0.851, 1.813, 22.686], [6.429, 7.064, 24.495], [7.626, 7.637, 20.164], [5.115, 0.255, 20.861], [5.536, 3.641, 16.404], [9.185, 2.874, 18.353], [7.699, 9.841, 15.657], [6.382, 1.694, 18.585], [8.569, 1.561, 11.126], [0.968, 5.169, 17.756], [3.883, 7.636, 16.806], [0.244, 9.048, 15.922], [9.216, 7.522, 18.053], [7.875, 6.314, 13.593], [0.05, 3.004, 15.014], [2.737, 5.694, 13.661], [3.798, 1.112, 13.964]]}, "structure_after_r2SCAN": {"cell_angstrom": [10.5, 10.5, 30.0], "elements": "O O Si O Si O Si O O O O Si O Si O O Si O O O O O O Si O O O O Si O O O Si Si Si O O Si O O Si O Si O O Si Si O O Si O Si Si O Si Si O O O O O O O O O O O Si O O Si Si O O Hf Hf O O O Hf Hf O O O O Hf Hf O Hf O Hf Hf O O O O O O O Hf Hf O O O O O O O O O Hf Hf O O O Hf Hf O O Hf O Hf O O O O Hf O Hf Hf O Hf Hf O O O O O Hf O Hf O O O O Ba Ba Rb O O O Ba O O Rb Rb Rb Ba", "tags": "00001100111011010101000000110000100001011011001110101111010001100100101011122122111212212221211121221111211112211212122221222111222112221212122111111111111111", "positions_angstrom": [[2.664, 7.051, 7.715], [5.564, 3.476, 8.186], [6.219, 0.589, 7.216], [2.446, 10.055, 9.126], [5.296, 4.131, 12.083], [8.134, 9.344, 11.825], [6.163, 3.412, 6.686], [1.375, 8.033, 5.682], [0.056, 9.482, 18.619], [6.909, 6.634, 10.31], [10.231, 7.804, 12.102], [8.824, 4.387, 7.504], [5.255, 5.81, 12.038], [6.543, 9.882, 11.914], [7.292, 1.156, 8.328], [0.901, 5.531, 11.248], [5.41, 6.345, 6.192], [4.196, 7.107, 10.041], [6.736, 7.254, 5.883], [-0.016, 9.868, 10.46], [0.376, 8.959, 7.934], [8.032, 5.595, 8.184], [9.531, 3.603, 8.744], [0.558, 3.048, 8.766], [3.46, 4.846, 8.765], [6.916, 9.828, 6.482], [4.536, 3.724, 13.401], [6.307, 0.291, 10.536], [0.179, 8.973, 6.335], [4.008, 6.889, 5.498], [3.392, 2.081, 8.786], [5.607, 4.732, 5.868], [0.596, 3.935, 11.577], [7.649, 8.38, 6.674], [3.836, 6.4, 8.642], [9.908, 4.815, 6.363], [5.872, 1.86, 6.219], [9.757, 9.393, 11.882], [5.21, 6.528, 7.791], [1.415, 7.796, 10.065], [8.072, 3.164, 11.345], [7.77, 8.082, 8.284], [5.504, 7.041, 11.003], [9.503, 6.785, 9.855], [9.162, 8.438, 6.036], [3.307, 0.58, 8.164], [8.046, 6.806, 9.2], [-0.227, 10.192, 13.165], [9.428, 3.961, 11.701], [0.934, 4.253, 6.258], [1.351, 3.467, 12.85], [4.21, 3.451, 9.05], [7.298, 1.418, 9.924], [6.054, 0.121, 13.197], [1.056, 9.233, 9.379], [0.661, 10.076, 14.577], [0.987, 2.714, 5.636], [4.635, 3.541, 10.672], [1.383, 4.032, 7.787], [1.86, 5.415, 5.624], [4.829, 0.07, 7.912], [1.046, 3.047, 10.276], [7.191, 3.073, 9.968], [2.594, 0.757, 6.709], [7.766, 3.491, 6.704], [6.926, 3.775, 12.335], [0.278, 0.039, 5.829], [2.464, 6.873, 6.095], [5.701, 8.45, 11.733], [0.528, 1.597, 8.018], [0.268, 6.941, 10.827], [1.073, 1.298, 6.488], [1.639, 0.941, 20.146], [4.481, 1.534, 15.909], [2.803, 6.175, 19.998], [1.475, 9.553, 23.856], [0.004, 9.556, 22.463], [6.942, 4.116, 20.387], [7.975, 9.564, 22.256], [1.477, 2.551, 23.856], [8.422, 9.922, 19.382], [0.326, 2.72, 17.418], [5.823, 6.056, 18.631], [0.329, 0.804, 24.277], [8.525, 6.02, 19.313], [1.476, 6.049, 23.854], [9.392, 4.302, 22.74], [4.092, 4.062, 20.658], [6.729, 6.054, 23.84], [2.774, 7.802, 24.226], [4.139, 7.803, 22.75], [0.278, 11.121, 17.135], [2.773, 0.802, 24.231], [9.552, 8.203, 20.589], [6.799, 11.037, 20.085], [2.238, 10.677, 17.403], [7.976, 2.553, 22.258], [2.091, 9.392, 14.331], [0.008, 6.052, 22.457], [4.137, 0.803, 22.753], [2.452, 2.769, 20.196], [2.985, 2.868, 18.27], [9.613, 10.934, 20.658], [5.705, 7.571, 16.002], [2.721, 9.557, 22.27], [1.473, 7.638, 19.801], [8.78, 0.739, 17.885], [1.48, 4.487, 19.946], [2.323, 4.503, 15.764], [5.251, 9.554, 22.457], [4.14, 4.302, 22.75], [6.85, 6.121, 20.292], [3.038, 5.867, 18.117], [5.253, 2.551, 22.464], [4.184, 7.758, 20.626], [9.394, 7.803, 22.739], [0.83, 9.689, 20.446], [8.026, 7.806, 24.208], [5.583, 0.801, 24.275], [6.728, 9.554, 23.842], [7.979, 6.055, 22.255], [5.276, 9.525, 20.098], [0.329, 4.303, 24.277], [8.024, 0.806, 24.219], [2.725, 2.55, 22.27], [0.78, 1.131, 15.12], [-0.49, 7.316, 18.737], [7.538, 5.256, 16.333], [6.731, 2.552, 23.846], [9.391, 0.806, 22.743], [2.773, 4.299, 24.226], [3.972, 1.15, 17.676], [5.908, 2.412, 20.268], [5.253, 6.054, 22.456], [5.584, 4.307, 24.271], [0.331, 7.8, 24.272], [4.777, 9.823, 18.243], [8.024, 4.305, 24.211], [6.98, 6.876, 17.246], [2.725, 6.049, 22.27], [1.593, 4.386, 17.502], [0.007, 2.554, 22.461], [5.585, 7.805, 24.27], [6.84, 8.344, 19.943], [4.295, 1.016, 20.614], [4.882, 4.203, 16.243], [8.52, 3.576, 18.154], [7.019, 10.315, 15.709], [5.636, 2.418, 18.37], [8.474, 1.551, 11.139], [0.179, 5.832, 17.593], [3.19, 8.285, 16.585], [-0.182, 9.491, 15.838], [8.441, 8.24, 17.8], [7.611, 6.665, 13.709], [-0.457, 3.52, 14.756], [2.646, 5.977, 13.484], [3.26, 1.452, 13.672]]}, "run_times": ["melt and quench of 2 cells with the learned potential PET-MAD, 64 runs (158 atoms): 2,030 to 7,822 s each on 4 vCPUs (AMD EPYC, Intel Xeon).", "r²SCAN relaxation, 126 runs (158 atoms): 132 to 1,208 s each on 16 vCPUs (AMD EPYC, Intel Xeon).", "HSE06 single point, 4 runs (158 atoms): 403 to 913 s each on 16 vCPUs (AMD EPYC, Intel Xeon)."]}